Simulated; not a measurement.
{"material": "amorphous Al₆₄Si₃₆ oxide", "nominal_atomic_percent": {"Al": 23.88, "O": 62.69, "Si": 13.43}, "how_its_cells_were_made": "The learned potential PET-MAD-S 1.6 cooled 6 melts of about 100 atoms (starting temperature 3500 to 4000 K) at 78 to 88 K/ps, with its pressure corrected to DFT's, to 45% of their starting temperature, and then to 300 K in a few ps. VASP, in r²SCAN+rVV10 without spin, then relaxed each glass's atoms and volume at 0 K. Springs kept the hot anions from pairing. So fast a quench leaves more disorder than a real glass has, and the composition may really crystallise or unmix.", "cell": "Number 4 of 6. One cell's values scatter about the glass's.", "atoms_in_the_cell": {"Al": 24, "O": 64, "Si": 14}, "structure": {"method": "A learned potential's quench, last relaxed in r²SCAN+rVV10 by our DFT code.", "cubic_cell_side_angstrom": 10.628, "positions_angstrom": {"Al": [[3.38, 1.43, 0.25], [0.07, 7.68, 5.1], [9.7, 3.9, 1.4], [3.51, 3.67, 5.29], [9.54, 9.48, 2.9], [7.09, 2.11, 1.47], [4.66, 5.28, 8.06], [9.39, 4.68, 5.09], [1.64, 1.09, 5.51], [6.68, 3.48, 4.23], [4.07, 4.64, 0.08], [0.6, 0.65, 0.55], [8.32, 6.27, 3.2], [4.55, 3.68, 2.57], [9.74, 6.95, 1.11], [7.83, 3.98, 7.8], [7.75, 6.49, 9.6], [1.66, 9.48, 9.52], [6.26, 10.49, 0.08], [3.03, 2.65, 7.82], [1.45, 10.12, 3.35], [2.79, 7.16, 8.8], [2.73, 9.02, 6.4], [5.78, 7.75, 4.29]], "O": [[6.64, 1.43, 4.54], [9.01, 7.87, 2.39], [5.62, 0.87, 6.81], [4.75, 5.33, 1.61], [2.37, 4.54, 0.25], [4.71, 8.02, 1.53], [2.84, 2.17, 6.09], [0.05, 9.58, 10.29], [4.17, 2.91, 0.94], [0.07, 10.49, 2.04], [7.1, 7.06, 5.28], [6.26, 3.19, 2.52], [8.08, 4.88, 9.25], [8.63, 5.25, 6.61], [1.8, 7.57, 5.65], [5.29, 4.09, 9.5], [5.91, 9.97, 9.03], [9.06, 7.59, 10.2], [8.96, 9.64, 8.43], [1.33, 6.22, 9.02], [10.32, 1.66, 10.09], [9.55, 8.31, 6.24], [2.97, 3.19, 3.37], [2.82, 8.43, 10.38], [1.26, 1.33, 3.81], [9.56, 2.99, 7.97], [8.0, 4.66, 3.98], [9.9, 6.24, 4.4], [4.37, 9.24, 6.92], [2.26, 10.14, 5.15], [0.39, 1.02, 6.69], [7.96, 9.89, 0.25], [2.09, 0.42, 10.07], [3.99, 3.94, 7.16], [10.04, 3.12, 5.43], [0.4, 3.61, 2.52], [7.02, 9.42, 6.66], [10.54, 4.23, 10.3], [4.12, 1.87, 9.07], [7.76, 7.36, 7.9], [8.34, 10.25, 3.8], [6.24, 5.43, 7.33], [7.12, 3.27, 5.99], [4.99, 4.02, 4.4], [4.22, 7.12, 4.71], [8.43, 1.13, 6.49], [6.83, 2.53, 8.18], [6.54, 6.81, 2.86], [2.01, 8.72, 8.01], [0.25, 8.95, 3.94], [3.57, 6.57, 7.19], [4.04, 6.1, 9.53], [6.54, 6.76, 0.16], [2.64, 9.52, 2.23], [2.46, 5.06, 5.21], [1.89, 1.73, 1.38], [1.51, 2.99, 8.56], [8.93, 5.48, 1.65], [6.57, 0.5, 2.05], [5.82, 9.45, 3.99], [8.69, 2.56, 1.4], [0.72, 6.47, 0.92], [4.43, 10.48, 0.59], [6.34, 1.69, 10.51]], "Si": [[5.66, 6.71, 1.47], [5.66, 2.52, 9.28], [6.91, 1.67, 6.24], [9.11, 9.26, 9.98], [9.78, 2.02, 6.58], [1.59, 2.58, 2.75], [0.05, 2.93, 9.23], [3.06, 6.47, 5.61], [5.67, 9.99, 7.44], [3.61, 9.09, 1.05], [8.4, 8.8, 7.2], [6.81, 0.02, 3.6], [7.39, 6.31, 6.65], [1.16, 5.43, 10.4]]}}, "density": {"method": "The volume that VASP's r²SCAN+rVV10 gave after the learned potential's quench.", "known_error": "It was 4% from the measured density (root mean square) in 45 oxide glasses and dense films.", "g_per_cm3": 2.86}, "thermal_conductivity": {"method": "Calculated by the harmonic theory of Allen and Feldman, in r²SCAN+rVV10 without spin, by our plane-wave PAW DFT code. That relaxed the cell's atoms again at its volume, to 0.003 eV/Å, and found its force constants by perturbation theory, at 500 eV and Γ. They were interpolated to 4×4×4 wavevectors, with the long-ranged forces of the Born charges. A mode's diffusivity sums its couplings to the others by the heat flux, and we gave that sum's delta function a Gaussian's standard deviation of 1.5 meV, which is four spacings of the lower half of the modes. The modes have Bose–Einstein statistics, and the structure is frozen at every temperature. Anharmonicity, the long free paths of sound waves, any electrons' heat and a film's interfaces are left out.", "known_error": "It usually reads low, and it failed its check on films. For about 55 bulk oxide glasses at room temperature, it gave a median 0.8 of the measured value, and 0.65 to 1.1 for eight in ten. About a quarter of those were measured as diffusivities, which we multiplied by our own heat capacities. For 19 oxide and nitride films the median was 0.8 too, but that range was 0.5 to 1.6, and it predicted the changes between one laboratory's films no better than assuming none. In–Zn and In–Ga–Zn oxides read 0.45 to 0.75, and no oxide of Hf or Zr could be checked. Other temperatures are nearly unchecked, and the cold values can be much lower still, as Si₃N₄'s was at 100 K.", "at_300_k_w_per_m_k": 1.21, "along_x_y_and_z_at_300_k_w_per_m_k": [1.19, 1.13, 1.32], "by_temperature_w_per_m_k": {"100 K": 0.494, "150 K": 0.759, "200 K": 0.957, "250 K": 1.1, "300 K": 1.21, "400 K": 1.35, "500 K": 1.44, "600 K": 1.49}}, "dielectric_response": {"method": "Perturbation theory in r²SCAN+rVV10 by our DFT code, on a shifted 2×2×2 mesh, with the ions' part from the harmonic modes at Γ. One soft mode can dominate that part in a cell.", "known_error": "These weren't themselves checked against measurements. In 356 oxide cells both constants were a median 2% above those of a method in VASP, whose static constant erred by about 25% against measured oxides. That one was 1.6 to 1.8 times too high for five of nine films with much La or Zr, and only 0.4 to 0.6 of the four highest measured constants, those of Nb₂O₅, SrTa₂O₆, LaLuO₃ and a bismuth borate.", "electronic_dielectric_constant": 2.59, "static_dielectric_constant": 6.63, "mean_born_charges_e": {"Al": 2.77, "O": -1.74, "Si": 3.22}}, "run_times": ["r²SCAN+rVV10 relaxation, perturbation theory with a field and Allen–Feldman sums in our DFT code (102 atoms): 412 s on 16 vCPUs (AMD EPYC)."]}